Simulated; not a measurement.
{"material": "amorphous SrTiO₃ on 4H-SiC", "family": "amorphous insulators on GaN and silicon carbide", "design": {"channel": "4H-SiC", "host": "Sr", "guest": "Ti", "share": 0.5, "nitrogen": 0}, "what": "band alignment of amorphous SrTiO₃ on 4H-SiC(0001)", "method": "The line-up is the mean of 10 stacks in r²SCAN, and the insulator's edges are the median of 6 vibrating cells in dielectric-dependent PBE0. All were quenched with the learned potential PET-MAD. The channel's edges are HSE06's, with spin–orbit coupling. The code is our DFT code, but for the channel's lattice and spin–orbit shift and the permittivity, which are VASP's. The interfaces are abrupt, with no interlayer. A stack has a gap if r²SCAN gives it over 0.3 eV at its one k-point. The others are averaged in, and the barriers are unsound if they are the majority. The optical permittivity is from r²SCAN in VASP.", "check_against_measurements": {"summary": "Barriers for holes were compared with 18 photoemission values from three groups, mostly of simple oxides on GaN. A change of insulator within one group's values was 0.63 eV off, against 1.03 eV for predicting no change, but among the metal oxides alone it was hardly better than predicting no change. Barriers for electrons failed the same check (1.6 eV off, no better than no change), and oxynitrides, the interface's own dipole and the other properties are unchecked.", "properties": {"barrier for holes": {"bar": "missed, with an error in a change of 0.63 eV, where 0.5 was allowed and predicting no change gives 1.03", "least_change_taken_as_resolved": "0.65 eV"}}, "failed": {"barrier for electrons": "an error in a change of 1.63 eV, against a bar of 0.50 and 1.60 for predicting no change"}}, "known_limit": "Against 12 measured cases on GaN and SiC, ten of this method's conduction edges were within about 0.8 eV, as often high as low. MgO's was about 3 eV too low, and that of an oxide of Al and Ti 1.5 eV too high. So a change in the barrier for electrons between insulators was no better than predicting none.", "caveats": ["By our own rule, a cell is partly crystallised if its cations' strongest Bragg peak is over half a perfect crystal's. Glassy ones have 0.15 to 0.4 of it, and some lie between.", "The hybrid's gaps of these glasses can miss those of real films by about 2 eV either way. Silica's is 9.9 eV against a measured 8.9 (Afanas'ev and Stesmans, 2000), and MgO's barriers on GaN are 2.3 eV for holes and 0.1 for electrons, against a measured 1.2 and 2.8 (Supardan and colleagues, 2019)."], "percent_of_stacks_with_a_gap": 100.0, "channel_gap_ev": 3.137, "values": {"electron_barrier_ev": 0.018, "hole_barrier_ev": 2.592, "insulator_gap_ev": 5.747, "density_g_cm3": 3.831, "optical_permittivity": 3.481}, "standard_errors_of_sampling": {"electron_barrier_ev": 0.146, "hole_barrier_ev": 0.149, "insulator_gap_ev": 0.127, "density_g_cm3": 0.045, "optical_permittivity": 0.037}, "partly_crystallised_but_counted_with_the_rest": {"stacks": "0 of 10", "cells_of_the_glass": "0 of 6"}, "definitions": "The barrier for holes is the channel's valence edge less the insulator's, and that for electrons is the insulator's conduction edge less the channel's. By our own rule, the glass's valence edge passes over one filled level for every 20 anions, which in oxides usually puts it 0.2 to 0.7 eV under the highest, and with nitrogen can put it further. Its conduction edge passes over up to as many empty levels that are spread over fewer than ten atoms.", "run_times": ["r²SCAN and HSE06 on the channel's crystal in our DFT code (8 atoms): 8 s on 16 vCPUs (Intel Xeon).", "melt, quench and vibrations of the glass with PET-MAD, 6 runs (105 atoms): 3,037 to 3,179 s each on 4 vCPUs (AMD EPYC).", "r²SCAN relaxation of the glass in our DFT code, 6 runs (105 atoms): 158 to 1,038 s each on 16 vCPUs (AMD EPYC, Intel Xeon).", "levels of the glass in our DFT code, once with HSE06 and twice with dielectric-dependent PBE0, 6 runs (105 atoms): 430 to 1,844 s each on 16 vCPUs (AMD EPYC, Intel Xeon).", "melt and quench of the insulator on the channel with PET-MAD, 10 runs (275 atoms): 987 to 1,497 s each on 16 vCPUs (AMD EPYC).", "r²SCAN relaxation of the stack in our DFT code, 10 runs (371 atoms): 227 to 561 s each on 16 vCPUs (AMD EPYC, Intel Xeon)."]}